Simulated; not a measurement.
{"formula": "Sc12Ni5Sb", "space_group": "Immm", "property": "Mössbauer parameters", "of": {"nucleus": "121Sb"}, "method": {"name": "r²SCAN", "program": "dft", "known_error": "In our tests its isomer shifts missed 16 measured ones by 0.5 mm/s on average, and its quadrupole couplings missed 83 measured ones of various elements, three of them Sb's, by 10% in the median."}, "notes": ["The parameters are for atoms at rest. Velocities are for the γ ray of 37.13 keV. The coupling is eQVzz, for the ground level's tabulated quadrupole moment Q of −543 mb (Stone, IAEA, INDC(NDS)-0833, 2021).", "The hyperfine field rests on the calculated magnetic order, leaves out its orbital and dipolar parts, and isn't given as a value. At Sb in Pd₂MnSb it was 15% too large (Phys. Rev. C 13, OSTI 7362589).", "The isomer shift is against InSb, from the density at the nucleus by a straight line that is fitted to the measured shifts of 16 sites. In our tests that line put InSb itself at +0.47 mm/s, and not at zero. How well it ranks similar crystals hasn't been tested.", "Spin–orbit coupling is left out, which can move the gradients at and beside Sb. In our tests it moved some heavy elements' by next to nothing, and Bi's in Bi₂Se₃ by over half.", "The gradients are those of the magnetic state, whose order, uneven filling of the orbitals or slight distortion can give a site a gradient or an asymmetry that the structure's symmetry forbids.", "The remaining notes are on the crystal's structure and ground state.", "r²SCAN can give a metal moments that are too large, or that the real one lacks, and can choose the wrong order."], "caution": "The crystal's structure or ground state is in some doubt; see the notes after the results.", "values": {"sites": {"Sb": {"isomer_shift_mm_per_s": 1.97, "quadrupole_coupling_mm_per_s": -2.38, "Vzz_1e21_V_per_m2": 5.42, "asymmetry": 0.13, "Vzz_axis": "along b", "contact_hyperfine_field_T": null}}}, "structure": {"cell": {"a": 8.71, "b": 8.829, "c": 9.23}, "sites": [["Sc", "8l", 0, 0.1985, 0.2144], ["Sc", "8m", 0.3011, 0, 0.321], ["Sc", "8n", 0.2887, 0.1799, 0], ["Ni", "2a", 0, 0, 0], ["Ni", "4g", 0, 0.3596, 0], ["Ni", "4j", 0.5, 0, 0.1303], ["Sb", "2c", 0.5, 0.5, 0]], "relaxed_in": "r²SCAN", "starting_structure": "a calculated one from the Alexandria database"}, "ground_state": {"method": "r²SCAN", "program": "dft", "energy_above_hull_meV_per_atom": 0, "magnetic_order": "ferromagnetic", "kind_of_order_is_decided_in_this_method": false}, "notes_on_the_results": {"notes": ["At Sb the calculation gives a contact hyperfine field of −0.4 T, counted as positive along the crystal's net spin moment.", "By Löwdin's projections, Sb's valence shell holds 1.59 s and 4.19 p electrons, of which the p orbital along the axis of Vzz holds 1.39 electrons, and the two across it 1.40 each on average. These counts move charge from anions to cations, so they compare only between sites with like neighbours, and to about 0.03 electron. In our tests an imbalance of under 0.2 electron followed the gradient poorly. In a few test crystals an s electron was worth about −19 mm/s of shift, and a p electron +1.", "The remaining notes are on the crystal's structure and ground state.", "The magnetic order is undecided, since the lowest states are too close to rank with confidence."]}, "run_times": {"this_property": ["r²SCAN single point with electric field gradients, 2 runs (18 atoms, spin-polarised): 82 s (256 k-points) and 2.4 min (500 k-points) on 16 vCPUs.", "r²SCAN single point (18 atoms, 256 k-points, spin-polarised): 1.8 min on 16 vCPUs (AMD EPYC).", "Together these used 88 vCPU-minutes."]}}